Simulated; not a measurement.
{"step": "Si–H + H on an anion → bare Si + H₂, in a cell of charge +1", "site": "a dangling bond on Si, backed by two O and one Si", "place": "1.4 Å into the amorphous SiO₂ from interface 1, strained Si₀.₇₅Ge₀.₂₅(110) under SiO₂", "stack": "SiO₂ on strained Si₀.₇₅Ge₀.₂₅(110)", "series": ["H that takes the H off one passivated site (at H123, a dangling bond on Si, backed by two O and one Si) in a stack of SiO₂ on strained Si₀.₇₅Ge₀.₂₅(110), by that H", "the step X–H + H on an anion → bare X + H₂, in a cell of charge +1 (X is the site's own atom), at the dangling bonds in a stack of SiO₂ on strained Si₀.₇₅Ge₀.₂₅(110)", "X–H + H on an anion → bare X + H₂, in a cell of charge +1 (X is the site's own atom), at the dangling bond that H123 leaves in a stack of SiO₂ on Si(110), and in stacks of the same bonding, by the channel's share of Ge"], "model": "The clean cell has 231 atoms and is 10.9 × 11.5 Å in the plane. It repeats 19 Å of Si₀.₇₅Ge₀.₂₅ and 12 Å of amorphous SiO₂, with no vacuum. In the plane the Si₀.₇₅Ge₀.₂₅ has r²SCAN's lattice constant of Si (a = 5.444 Å). The alloy has its share of Ge in each plane, at random, but its atoms that bond to the film's anions are all Si, and so are those that bear H. Its band edges are those of a 16-atom cell, which in r²SCAN lay within 0.06 eV (about 10% of the gap) of the mean of six random 64-atom ones. The film is one small, fully bonded network of about 2.3 g/cm³, which stands in for the glass. The channel's atoms with one, two and three bonds to O number 10, 1 and 0 at interface 1, and 10, 0 and 0 at interface 2. The cell has the bonds of a model of SiO₂ on Si(110). That is one of 48 networks that were annealed by switching bonds under a model of springs, with six H atoms on chosen sorts of site. The learned potential PET-MAD relaxed the lowest, and r²SCAN chose among eight for a low energy, a clean gap, a small field in the channel and a usual density. The cell was aged until 47 anneals and pushes with PET-MAD proposed nothing that r²SCAN put 0.01 eV lower. r²SCAN then relaxed its atoms and its period. A real interface has many local structures, and this is only one.", "method": "Plane-wave PAW DFT in our DFT code, with waves that fade out about a cutoff of 510 eV and end at 561, the one k-point (¼, ¼, ¼) and 0.01 eV of Gaussian smearing. A model of springs sketched routes for this step, with its possible partners and the sides from which they meet. A learned potential followed those, and proposed 4 routes. The meta-GGA r²SCAN took a single point at each one's top, and relaxed the ends of the lowest 2, with all atoms free in a fixed lattice. It ran a climbing-image nudged elastic band of five inner images on 2 of them, and the one with about the lowest top is given, with a preference for the named bonds and for low ends. The screened hybrid HSE06 then relaxed that route's ends and band again. The values in the double range-separated hybrid HISS are single points on HSE06's structures. A charge's periodic images are removed by this study's own solution of Komsa and Pasquarello's model for layered dielectrics. A band edge is the bulk's in the same functional, lined up by the potential in its layer. Every functional's start, top and end were solved with a search for lower electronic states. This is one step at one site of one model, and another mechanism can be lower. The energies have no vibrations, tunnelling or temperature.", "known_errors": "Against 10 measured activation energies of H₂'s reaction with dangling bonds and of the H's loss, with zero-point terms, HSE06 was 0.35 eV off on average (16% of their size). That missed our marks, but beat predicting no change between like cases. The others' mean misses were: HISS 0.36 eV (17%), r²SCAN 0.39 eV (18%). At the Si and Ge of a channel, its barriers counted from H₂ in the gas were on average 0.33 eV too low (21%), and its energies to free an H atom 0.48 eV too high (18%). Some of the measured barriers count from H₂ dissolved in the oxide, which could move that first error by 0.1 eV (6%) either way. Those are all in Si, SiGe, SiC or SiO₂, and no other material's, passivant's or step's energy was checked. In 162 cases drawn at random, a wider search from another seed found a top over 0.1 eV lower in r²SCAN for 11, by up to 1.05 eV (65% of its barrier). In 124 cases, VASP's r²SCAN barrier on the same structures differed by 0.01 eV on average (0.9%). A site alone was relaxed once from the clean stack's structure, with no search for lower forms. ", "conventions": "The reaction energy is the end's less the start's. Each is this route's own local minimum, with the reactants or the products side by side, and their lowest form can lie well under it. Atoms keep their numbers in the clean stack, but for added ones and the site's own H, which follow those, and z runs across the layers. Each near atom is given in one periodic image, so a bond may cross the cell's edge. An IAO charge is an atom's charge in our DFT code's intrinsic atomic orbitals. This thin cell's gap is wider than the bulk's, so it can hold a carrier on atoms that it would leave in a thick layer.", "bonds_in_HSE06": {"broken": ["Si122–H232", "O202–H233"], "formed": ["H232–H233"]}, "barrier_eV": {"HSE06": 0.44, "HISS": 0.56, "r²SCAN": 0.33}, "reverse_barrier_eV": {"HSE06": 0.33, "HISS": 0.41, "r²SCAN": 0.31}, "reaction_energy_eV": {"HSE06": 0.11, "HISS": 0.15, "r²SCAN": 0.02}, "eV over the neutral dangling bond alone, H₂ in the gas and a hole at the valence edge of Si₀.₇₅Ge₀.₂₅": {"start": {"HSE06": -0.5, "HISS": -0.73, "r²SCAN": -0.14}, "top": {"HSE06": -0.06, "HISS": -0.17, "r²SCAN": 0.19}, "end": {"HSE06": -0.39, "HISS": -0.58, "r²SCAN": -0.12}}, "agreement_of_the_functionals": {"spread_of_the_barrier": "0.23 eV, or 52% of HSE06's barrier", "all_give_the_reaction_energy_one_sign": true}, "paths": {"HSE06": {"distance_along_it_angstrom": [0.0, 0.48, 0.88, 1.29, 1.74, 2.22, 2.61], "uncorrected_energy_eV": [0.0, 0.02, 0.1, 0.46, 0.28, 0.17, 0.15], "lengths_angstrom": {"Si122–H232": [1.5, 1.51, 1.52, 1.67, 1.85, 1.97, 2.04], "O202–H233": [0.98, 0.99, 1.02, 1.37, 1.81, 2.11, 2.26], "H232–H233": [1.82, 1.64, 1.38, 0.92, 0.79, 0.77, 0.77]}}, "r²SCAN": {"distance_along_it_angstrom": [0.0, 0.52, 0.95, 1.35, 1.84, 2.3, 2.69], "uncorrected_energy_eV": [0.0, 0.01, 0.08, 0.34, 0.18, 0.08, 0.06], "lengths_angstrom": {"Si122–H232": [1.5, 1.51, 1.52, 1.66, 1.86, 2.01, 2.08], "O202–H233": [0.99, 0.99, 1.02, 1.36, 1.81, 2.1, 2.25], "H232–H233": [1.85, 1.65, 1.37, 0.93, 0.78, 0.77, 0.76]}}}, "hydrogen's_vibrations_in_r²SCAN": {"moving_atoms_with_all_others_held": ["H232", "H233"], "harmonic_modes_per_cm": {"start": [451, 758, 914, 1088, 2097, 3313], "top": ["246i", 525, 964, 1185, 1559, 2002], "end": [308, 328, 398, 577, 839, 4097]}, "zero_point_energy_to_add_eV": {"barrier": {"H": -0.148, "D": -0.105}, "reverse_barrier": {"H": -0.019, "D": -0.014}, "reaction_energy": {"H": -0.129, "D": -0.091}}}, "rates": {"about": "Estimates as (kT/h) exp(−barrier/kT), with any zero-point term above, and with no entropy or tunnelling. They are for atoms that already lie as at that end, so the supply of a reactant isn't in them. A barrier under 0.15 eV has none, nor has a path with no top between its ends, or an end that is held or that lies over a dip. The isotope ratio is from the harmonic partition functions of the modes above. An error of 0.1 eV is a factor of 18 at 125 °C, and of 6 at 400 °C.", "forward at 125 °C": {"log10_per_second": {"HSE06": 9.2, "HISS": 7.7, "r²SCAN": 10.6}, "spread_in_decades": 2.9, "rate_over_that_with_D_for_every_moving_H": 3.9}, "forward at 400 °C": {"log10_per_second": {"HSE06": 11.0, "HISS": 10.1, "r²SCAN": 11.8}, "spread_in_decades": 1.7, "rate_over_that_with_D_for_every_moving_H": 2.4}, "reverse at 125 °C": {"log10_per_second": {"HSE06": 9.0, "HISS": 8.0, "r²SCAN": 9.2}, "spread_in_decades": 1.2, "rate_over_that_with_D_for_every_moving_H": 2.0}, "reverse at 400 °C": {"log10_per_second": {"HSE06": 10.8, "HISS": 10.2, "r²SCAN": 11.0}, "spread_in_decades": 0.8, "rate_over_that_with_D_for_every_moving_H": 1.9}}, "electrons_in_HSE06": {"gap of Si₀.₇₅Ge₀.₂₅, eV": 0.9, "start": {"iao_charges": {"H232": -0.21, "H233": 0.44, "Si122": 1.18, "O202": -0.73}}, "top": {"iao_charges": {"H232": -0.15, "H233": 0.28, "Si122": 1.32, "O202": -0.82}}, "end": {"iao_charges": {"H232": 0.05, "H233": 0.08, "Si122": 1.36, "O202": -0.91}}}, "ends_in_HSE06": {"start": [{"atom": "H232", "bonds_angstrom": {"Si122": 1.498}}, {"atom": "H233", "bonds_angstrom": {"O202": 0.982}}, {"atom": "Si122", "bonds_angstrom": {"H232": 1.498, "O228": 1.613, "O189": 1.643, "Si113": 2.321}, "bond_angles_degrees": [100.9, 105.2, 105.8, 113.9, 113.9, 115.3]}, {"atom": "O202", "bonds_angstrom": {"H233": 0.982, "Si159": 1.762, "Si130": 1.764}, "bond_angles_degrees": [115.1, 115.9, 116.4]}], "end": [{"atom": "H232", "bonds_angstrom": {"H233": 0.766}}, {"atom": "H233", "bonds_angstrom": {"H232": 0.766}}, {"atom": "Si122", "bonds_angstrom": {"O228": 1.582, "O189": 1.592, "Si113": 2.291}, "bond_angles_degrees": [116.8, 120.3, 122.4]}, {"atom": "O202", "bonds_angstrom": {"Si130": 1.634, "Si159": 1.637}, "bond_angles_degrees": [117.7]}]}, "near_atoms_in_HSE06_angstrom": {"start": {"H233": [0.08, -0.58, 0.39], "H232": [0.15, 0.92, -0.63], "O202": [-0.49, -0.84, 1.15], "Si122": [1.46, 0.91, -1.35], "Si130": [-1.67, 0.34, 1.7], "O189": [2.09, -0.51, -0.81], "Si159": [-1.03, -2.52, 1.12], "O175": [-2.65, 0.21, 0.44], "O163": [-1.27, 1.89, 1.88], "O205": [-1.1, -1.52, -2.47], "O228": [2.25, 2.21, -0.83], "O166": [-1.38, -2.88, -0.36], "O183": [0.21, -3.31, 1.7], "O224": [-1.8, -0.25, 3.19], "Si113": [0.93, 0.96, -3.61], "Si157": [3.05, -1.7, -1.4], "O220": [-2.4, -2.56, 1.94], "O193": [-1.17, 3.1, -2.25], "O207": [-3.04, 2.7, -0.51], "O225": [0.6, 0.11, 4.32], "Si133": [-0.87, -0.58, 4.5], "Si118": [-0.31, 2.96, -3.66], "Si154": [2.94, 3.62, -1.25], "O226": [4.23, -1.02, -2.24]}, "top, those over 0.1 Å from the start": {"H233": [0.0, 0.0, 0.0], "H232": [0.13, 0.67, -0.62], "O202": [-0.54, -0.72, 1.04], "Si122": [1.59, 0.84, -1.41], "O189": [2.26, -0.5, -0.83], "Si159": [-0.97, -2.37, 1.07], "O175": [-2.79, 0.23, 0.51], "O228": [2.12, 2.22, -0.8], "O183": [0.26, -3.18, 1.69], "O226": [4.31, -1.13, -2.25]}, "end, those over 0.1 Å from the start": {"H233": [0.06, 0.53, -0.52], "H232": [-0.05, 1.23, -0.81], "Si122": [1.8, 0.91, -1.61], "O189": [2.2, -0.45, -0.89], "Si159": [-1.0, -2.41, 1.13], "O175": [-2.77, 0.2, 0.5], "O224": [-1.89, -0.19, 3.26], "Si113": [0.91, 0.96, -3.72]}}, "other_routes_in_r²SCAN": ["Its top lies 0.08 eV over the given one's."], "run_times": ["r²SCAN relaxation in our DFT code (231 atoms): 51 s on 16 vCPUs (AMD EPYC).", "r²SCAN single point with a search for lower states in our DFT code, 5 runs (230 to 232 atoms): 155 to 397 s each on 16 vCPUs (AMD EPYC, AMD EPYC 9755, Intel Xeon, Intel Xeon 6975P-C).", "sketches of the reaction's routes from a model of springs: 2 s on 2 vCPUs (AMD EPYC).", "searches for saddles and their ends with a learned potential, and not DFT (232 atoms): 28 s on one shared H100.", "r²SCAN single point in our DFT code, 4 runs (232 atoms): 31 to 46 s each on 16 vCPUs (AMD EPYC, Intel Xeon).", "r²SCAN relaxation of a reaction's end in our DFT code, 5 runs (230 to 232 atoms): 81 to 808 s each on 16 vCPUs (AMD EPYC, Intel Xeon, Intel Xeon 6975P-C).", "r²SCAN elastic band in our DFT code, 2 runs (232 atoms): 932 to 1,664 s each on 16 vCPUs (AMD EPYC 9755, Intel Xeon 6975P-C).", "HSE06 relaxation in our DFT code (231 atoms): 279 s on 16 vCPUs (AMD EPYC).", "HSE06 single point with a search for lower states in our DFT code, 2 runs (230 to 231 atoms): 31 to 38 s each on one H200.", "HSE06 relaxation of a reaction's end in our DFT code, 2 runs (232 atoms): 772 to 1,003 s each on 16 vCPUs (Intel Xeon).", "HSE06 elastic band in our DFT code (232 atoms): 2,881 s on 32 vCPUs (Intel Xeon).", "HSE06 single point with a search for lower states in our DFT code, 3 runs (232 atoms): 958 to 1,875 s each on 32 vCPUs (AMD EPYC 9755, Intel Xeon).", "HSE06 relaxation of a reaction's end in our DFT code (230 atoms): 17 s on one H200.", "HISS single point with a search for lower states in our DFT code, 3 runs (232 atoms): 1,062 to 1,162 s each on 32 vCPUs (AMD EPYC 9755, Intel Xeon).", "HISS single point with a search for lower states in our DFT code, 2 runs (230 to 231 atoms): 48 to 55 s each on one H200.", "r²SCAN displacements of hydrogen in our DFT code, 3 runs (232 atoms): 261 to 897 s each on 16 vCPUs (AMD EPYC, Intel Xeon)."]}